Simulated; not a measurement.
{"formula": "W3Mo13", "space_group": "Amm2", "property": "optical response and colour of a metal", "method": {"name": "r²SCAN", "program": "dft", "known_error": "In our tests on 21 metals, its reflectance near 633 nm missed the measured one by 4 percentage points in the median, but by 19 to 28 in copper, TiN and AuAl₂, and in an earlier test by 38 in VN."}, "notes": ["The spectrum is that of independent particles, without local fields or spin–orbit coupling. The free electrons' damping isn't calculated, but taken as 0.1 eV. The transitions between bands are smeared by 0.1 eV, and their lifetimes, which would smooth peaks and dips, are left out.", "A reflectance is a flat surface's at normal incidence, and the colour is that of its mirror reflection in daylight. They and ε are means over polarisations. The film is free-standing and has that mean ε, and the sunlight is AM1.5G. The sphere is far smaller than the wavelength, and a value for a range is a mean over photon energy.", "The lowest plasmon is taken as the first energy at which ε₁ rises through zero with an ε₂ under 2, or under 5 if that zero is sharp. The strongest peak of energy loss can lie far higher. Over 8 eV ε₁ often grazes zero, so the plasmon can be many eV wide, and another zero could have counted. Its energy hasn't been tested against measurement."], "values": {"unscreened_plasma_energy_of_free_electrons_eV": 7.41, "polarisation_of_plasmon_and_onset": "none, as they are those of the mean ε", "lowest_plasmon_eV": 11.03, "interband_onset_eV": null, "reflectance_percent": {"450 nm": 60, "550 nm": 58, "633 nm": 59, "650 nm": 59}, "permittivity_at_633_nm": {"ε1": 3.7, "ε2": 32}, "interband_ε2": {"0.5 eV": 20, "0.75 eV": 21, "1 eV": 21, "1.25 eV": 18, "1.5 eV": 21, "2 eV": 31, "3 eV": 24, "5 eV": 25}, "colour_CIELAB": {"L*": 81, "a*": 1, "b*": -1, "C*": 1}, "sunlight_absorbed_by_an_opaque_piece_percent": 34, "daylight_through_a_10_nm_film_percent": 14, "width_of_hyperbolic_range_eV": 0.0, "absorption_of_a_small_sphere_in_water_um2_per_um3": {"400 to 700 nm": 9.0, "700 to 1350 nm": 4.8}, "mean_interband_ε2_from_800_to_2500_nm": 20}, "structure": {"cell": {"a": 6.304, "b": 8.923, "c": 8.923}, "sites": [["W", "2a", 0, 0, 0], ["W", "4c", 0.2502, 0, 0.2508], ["Mo", "2a", 0, 0, 0.5009], ["Mo", "2b", 0.5, 0, 0.0002], ["Mo", "2b", 0.5, 0, 0.5007], ["Mo", "4c", 0.2502, 0, 0.7504], ["Mo", "4d", 0, 0.2497, 0.7505], ["Mo", "4e", 0.5, 0.2496, 0.7505], ["Mo", "8f", 0.2502, 0.2498, 0.5006]], "relaxed_in": "r²SCAN", "starting_structure": "a calculated one from the Alexandria database"}, "ground_state": {"method": "r²SCAN", "program": "dft", "energy_above_hull_meV_per_atom": 3, "magnetic_order": "none"}, "notes_on_the_results": {"notes": ["The mean ε₁ first rises through zero at 1.50 eV, but with an ε₂ of 22 that is too damped to count as a plasmon. The lowest zero that is sharp, or has little loss, is the plasmon at 11.03 eV.", "Up to 8 eV, the mean ε₂ of the transitions between bands has local peaks of 31 at 2.0 eV and 28 at 4.6 eV. It is already over 1 at 0.3 eV, the lowest energy that is looked at, so no onset is given. A clear window, in which it stays under 1 just above the plasmon, is looked for only where the plasmon lies under 5 eV.", "Between 0.5 and 5 eV, a small sphere of it in water absorbs with its most prominent peak at 1.44 eV, where its cross-section for each volume is 7.2 μm² per μm³ and ε is −3.1 + 21i. By 5 eV that cross-section has risen further, to 19. The sphere's plasmon needs ε₁ near −3.5 and a small ε₂."]}, "run_times": {"this_property": ["r²SCAN single point with independent-particle optics (16 atoms, 250 k-points, 271 bands, k·p interpolation between the k-points): 8.6 min on 4 vCPUs (AMD EPYC)."]}}